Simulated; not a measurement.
{"formula": "Mg2TeSe", "space_group": "P3m1", "property": "lattice thermal conductivity", "of": {"temperature_K": 600}, "method": {"name": "the phonons' Boltzmann equation with three-phonon, four-phonon and isotope scattering, and wave-like tunnelling between branches, on forces from r²SCAN+rVV10", "program": "The DFT code, phono3py 4.13 and FourPhonon 1.3, with our own scripts for the force constants", "known_error": "In our tests near 300 K, some in PBEsol, crystals that were too anharmonic for this method or had imaginary modes came out at 0.3 to 4 times the measured value."}, "notes": ["Te and Se are ordered here on sites with like surroundings, over which a real sample may mix them at random. The conductivity is the ordered model's. Scattering by disorder is left out, so the disordered alloy's may be several times lower, above all where it mixes unlike masses.", "An element's sites are numbered in the order in which the structure lists them.", "Wavevectors q are in the reciprocal axes of the conventional cell.", "The values leave out spin–orbit coupling.", "The remaining notes are on the crystal's structure and ground state.", "The gap in r²SCAN+rVV10 is typically 20 to 30% too narrow, by our tests.", "With spin–orbit coupling a gap in r²SCAN+rVV10 is usually too narrow, so it needn't be nearer the real one than the gap without."], "caution": "Some of these results are doubtful; see the notes after them.", "structure": {"cell": {"a": 4.38, "c": 7.116}, "sites": [["Mg", "1a", 0, 0, 0], ["Mg", "1b", "1/3", "2/3", 0.4598], ["Te", "1a", 0, 0, 0.6073], ["Se", "1b", "1/3", "2/3", 0.0989]], "relaxed_in": "r²SCAN+rVV10", "starting_structure": "a calculated one from the Alexandria database"}, "values": {"conductivity_W_per_m_K": null}, "ground_state": {"method": "r²SCAN+rVV10", "program": "dft", "energy_above_hull_meV_per_atom": 35, "magnetic_order": "none"}, "notes_on_the_results": {"notes": ["The conductivity isn't settled, since in displacements as large as thermal motion's at 600 K the cubic forces are 32.2% of the harmonic ones, and we trust force constants of the lattice at rest only up to 30%. Its phonons' widths are on average 2.6% of their frequencies. The fitted force constants give no imaginary phonon.", "The solution itself came to 4.91 W/(m K), as a mean over directions. That and the figures below may be far off, and count as no values. In our tests, crystals that were too anharmonic mostly came out at 0.4 to 0.9 times their measured conductivities, but CuI at 4 times. The force constants were fitted to the forces in 150 randomly displaced supercells, with Born charges found by perturbation theory with r²SCAN.", "By direction, the solution came to 5.21 W/(m K) in the plane of a and b, and 4.31 along c.", "The heat capacity is 1.38 MJ/(m³ K). In displacements as large as classical thermal motion's, the cubic forces are 32% of the harmonic ones. The strongest bonds set that figure, which says little of a loosely held atom. Over all the modes, most of which carry little heat, the phonons' widths are on average 2.6% of their frequencies, and would be 1.2% without four-phonon scattering. Four-phonon collisions make 29% of the scattering of those that carry the heat.", "Half of the heat is carried by phonons below 42 cm⁻¹, and nine tenths below 89, in a spectrum that reaches 326 and whose widest gap runs from 153 to 227. Half is carried by free paths of over 34 nm, in modes that hold 2.5% of the heat capacity. Half is carried by phonons that are faster than 1.9 km/s, and half by those that live longer than 17 ps. These medians follow whichever modes still carry the heat, so more scattering can raise them.", "By frequency, in steps of 20 cm⁻¹ from zero, the shares of the heat are 21, 25, 23, 17, 7 and 3%, with 3% above 120. By branch, counted from the lowest at each wavevector, the first 6 carry 22, 30, 24, 11, 11 and 2%, and the other 6 together 1%.", "These are the 8 modes with the largest shares of the heat on this mesh of 3,971 wavevectors, each with its number of equivalent wavevectors, its frequency, speed and lifetime, and their joint share: branch 3 at q = (1/19, 0, 0), ×6, 20 cm⁻¹, 4.2 km/s, 130 ps, 4.6%; branch 2 at q = (1/19, 0, 0), ×6, 9 cm⁻¹, 2.0 km/s, 260 ps, 2.1%; branch 2 at q = (1/19, 0, 1/11), ×6, 13 cm⁻¹, 2.4 km/s, 180 ps, 1.8%; branch 3 at q = (0, 0, 1/11), ×2, 19 cm⁻¹, 4.5 km/s, 130 ps, 1.8%; branch 3 at q = (0, 1/19, 1/11), ×6, 26 cm⁻¹, 4.1 km/s, 59 ps, 1.7%; branch 2 at q = (0, 1/19, 1/11), ×6, 13 cm⁻¹, 2.5 km/s, 140 ps, 1.5%; branch 3 at q = (1/19, 1/19, 1/11), ×12, 37 cm⁻¹, 3.8 km/s, 34 ps, 1.4%; branch 3 at q = (1/19, 0, 1/11), ×6, 25 cm⁻¹, 4.0 km/s, 49 ps, 1.4%. The modes nearest Γ also stand for the longer waves that the mesh misses, so their shares, and those of the lowest frequencies, depend on the mesh. The four-phonon rates are sampled at random, so the lifetime and share of a mode that is scattered mostly that way can be far off.", "It would be 49% higher without four-phonon scattering, 2% higher with one isotope of each element, and 3% lower by relaxation times, which treat every collision as resisting the flow. Tunnelling between modes gives 2% of it, or 0.08 W/(m K), which is left out of the shares of the heat above. Our own correction for the longest sound waves, which phono3py's mesh samples poorly, gives 8% of the conductivity. In grains of 100 nm, whose walls scatter every phonon, it is 3.19 W/(m K), or 65% as much. Of the heat in those grains, tunnelling aside, half is carried below 56 cm⁻¹ and nine tenths below 100, and the lowest three branches carry 67%. With tunnelling, the conductivity within such a grain is 3.52 W/(m K) along a, 3.52 along b and 2.55 along c.", "By the fitted force constants, the lowest optical mode at Γ is 49 cm⁻¹, moving the atoms mostly perpendicular to c, with 45% of its kinetic energy on Se, 35% on Te and 20% on Mg (14% on Mg1); and the lowest mode of the waves that double the cell, at A, is 32 cm⁻¹, moving the atoms mostly perpendicular to c, with 74% of its kinetic energy on Te and 16% on Mg (14% on Mg2). Under 40 cm⁻¹ the fit can be off by tens of cm⁻¹, and can hide a weak instability. A mode can be low because its atoms are heavy, so these shares needn't show which atom is held most loosely.", "A separate calculation of its harmonic spectrum, by frozen waves, found no imaginary mode at its own wavevectors.", "The remaining notes are on the crystal's structure and ground state.", "Another structure of this formula, one from Alexandria in space group I-42d, lies 12 meV per atom below the crystal."]}, "run_times": {"this_property": ["Drawing of randomly displaced supercells: 1 s on 4 vCPUs (AMD EPYC).", "r²SCAN+rVV10 single point, 84 runs: from 7 s (24 atoms, 12 k-points) to 19 s (32 atoms, 18 k-points) on 16 vCPUs (AMD EPYC), summing to 14 min.", "r²SCAN+rVV10 single point, 70 runs: from 9 s (16 atoms, 2×2×2 k-mesh) to 24 s (20 atoms, 16 k-points) on 4 vCPUs (AMD EPYC), summing to 18 min.", "r²SCAN DFPT permittivity and Born charges with their ground state (4 atoms, 144 k-points, further k-points of its own for the field's response): 37 s on 4 vCPUs (AMD EPYC).", "phono3py and FourPhonon, phonon Boltzmann transport with three-phonon scattering and randomly sampled four-phonon processes, after a fit of force constants to given forces (4 atoms, 3,971 three-phonon q-points): 5.5 min on 16 vCPUs (AMD EPYC).", "Together these used 6.6 vCPU-hours."]}}